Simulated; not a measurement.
{"property": "formation energy and charge levels of a defect in a 2D semiconductor or insulator", "host": "monolayer MoS₂ (2H)", "formula": "MoS2", "defect": "Cl on a site of S beside a vacancy on a site of S in the same plane of atoms", "symbol": "Cl_S–v_S", "series": ["Atoms on a site of S, beside a vacancy on a site of S in the same plane of atoms, in monolayer MoS₂, with what is put in changing", "Monolayers with Cl on the site of an anion beside a vacancy on the site of an anion in the same plane of atoms, with the host changing"], "method": "Plane-wave PAW DFT in our DFT code, on a free-standing monolayer that repeats only in its plane, with no symmetry and no vibrations. r²SCAN+rVV10 made 66 rough relaxations in a cell of 48 sites at one k-point, from different sites, remade bonds, random moves and net spins, and from the lowest neutral shapes among 120 relaxations in the learned potential PET-MAD and in another. r²SCAN+rVV10 relaxed the lowest few at each charge in the main cell of 108 sites at Γ, and HSE06, which has no dispersion here, relaxed the lowest few of those, and each charge's shape at the next. r²SCAN+rVV10 also tried HSE06's lowest. rev-vdW-DF2 relaxed only r²SCAN+rVV10's lowest, or failing that HSE06's. Each of these three functionals has its own lattice, which is held. Forces were brought under 0.025 eV/Å. The charges from −2 to +2 were tried. The screened hybrid is a single point on HSE06's structure. It is r²SCAN with a share of exact exchange that follows the sheet's calculated screening, from 6% at short range to 100% at long range. Spin–orbit coupling is only in the values that name it, which are single points with any moment along the normal. Each listed charge's lowest state in the main cell was tested by our DFT code's search for lower electronic states. A charged cell is corrected to a lone defect by our own form of the dielectric-slab correction (after Komsa and others, Phys. Rev. X 4, 031044), with r²SCAN+rVV10's static polarisabilities and the far atoms' potentials.", "lab_check_and_known_error": "This kind missed its lab check for levels, sites and ionisation energies, and passed it for the type of doping. The levels were measured by tunnelling in Mo and W dichalcogenides on substrates, while these sheets are free, and are themselves uncertain by 0.1 to 0.35 eV. With spin–orbit shifts added, HSE06's one-electron levels missed 21 measured depths by 0.30 eV on average (14% of the gap, against a mark of 10%), mostly by being shallower, and ordered 87% of clearly different pairs rightly. Its charge transition levels missed 12 by 0.29 eV (15%), the screened hybrid's by 0.27 (14%), and both ordered only 55% rightly. HSE06 had the measured type of doping in 24 of 26 cases, and the site, shape or spin in 10 of 14, some of them measured on thicker crystals, and two hosts' ionisation energies missed by 3% on average. Before doubtful measurements were set aside those were 25 of 29, 10 of 15 and, for three hosts, 6%. No formation energy was checked against a measurement. In r²SCAN+rVV10, and mostly in Mo and W dichalcogenides, a cell about twice as large moved formation energies and levels by 0.02 eV on average (under 1% of the mean energy or gap), though a shallow carrier's can move by 0.2. In that functional VASP repeated 49 formation energies to 0.02 eV on average (0.7% of their mean size), and 99 levels to under 0.01 eV (0.3% of the gap). In 59 cases from across this kind, a search with three times the starts found an HSE06 state that was over 0.1 eV lower (4% of a typical gap) at 10 of 195 charges, by up to 0.85 eV, though at none in a Mo or W dichalcogenide.", "definitions": "A defect counts as named while its guests stay near their sites and no other atom leaves its own by most of a bond. Other defects of the same atoms, such as swaps, weren't searched in full. Charge transition levels are thermodynamic, between the lowest shapes and spins found at each charge, and include the weakly screened energy of charging a sheet in vacuum. Of the band gaps, only the screened hybrid's and G₀W₀'s have that energy too, so a level just beyond another method's edge (a negative depth) can be inside a free sheet's gap. The screened hybrid's depths can be a few tenths of an eV too large, as its gap is mostly wider than G₀W₀'s and lacks spin–orbit coupling. A substrate or a dielectric would narrow the gap, and make donors and acceptors shallower. A carrier spreads over the cell if its mean weight on the outer half of the atoms is over 60% of that on all. A charge that is only such a carrier isn't counted, and a method that doesn't hold a charge has no value for its levels. A defect that is positive at mid-gap acts as a donor, and one that is negative as an acceptor, while a neutral one may still be a deep trap. There two charges are given where a level lies within 0.1 eV, and a neutral defect's spread carrier counts as given up. The screening length is 2π times the in-plane polarisability. One-electron levels are Kohn–Sham eigenvalues above that method's valence band, aligned by the far atoms with no charge correction. They're among the ten bands on either side of the last filled one, less those that spread over the cell. Without spin or spin–orbit coupling each holds two electrons. HSE06's solid reservoirs have r²SCAN+rVV10's cells, which are scaled to its own minimum unless they hold layers, chains or molecules. In a limit that is rich in one of the host's elements, the monolayer sets the other's, and no further compound is considered. A method in which the monolayer is unstable against its elements has no such limits. Heights count from the bent sheet, and nearest atoms are in Å from the defect's middle, with z along the normal. Moments are Hirshfeld's. A small v is a vacancy.", "notes": ["At the charge +2, r²SCAN+rVV10 didn't hold a further hole at the defect.", "In HSE06 the level to the charge -2 lies well inside the conduction band, and isn't listed."], "host_values": {"lattice_constants_Å": {"HSE06": [3.15], "r²SCAN+rVV10": [3.172], "rev-vdW-DF2": [3.17]}, "bonds_in_HSE06_Å": {"Mo–S": [2.39]}, "band_gap_eV": {"HSE06": 2.22, "screened hybrid": 2.75, "r²SCAN+rVV10": 1.77, "rev-vdW-DF2": 1.73, "r²SCAN+rVV10 with spin–orbit coupling": 1.73, "G₀W₀ from r²SCAN, on HSE06's structure": 2.49}, "valence_band_from_the_vacuum_eV": {"HSE06": -6.38, "screened hybrid": -6.66, "r²SCAN+rVV10": -6.16, "rev-vdW-DF2": -6.16, "r²SCAN+rVV10 with spin–orbit coupling": -6.12}, "static_screening_length_in_r²SCAN+rVV10_Å": 42.2, "formation_energy_eV_per_formula_unit": {"HSE06": -2.92, "r²SCAN+rVV10": -2.78, "rev-vdW-DF2": -2.68}}, "formation_energy_when_neutral_eV": {"from Cl₂ gas and α-S": {"HSE06": 3.63, "r²SCAN+rVV10": 3.42, "rev-vdW-DF2": 3.45}, "on the two limits": "They are lower bounds, since a guest's own compounds with the host's elements may form first, which can raise them by several eV.", "Mo-rich, with Cl from Cl₂ gas": {"HSE06": 0.71, "r²SCAN+rVV10": 0.64, "rev-vdW-DF2": 0.78}, "S-rich, with Cl from Cl₂ gas": {"HSE06": 3.63, "r²SCAN+rVV10": 3.42, "rev-vdW-DF2": 3.45}}, "energy_to_part_it_into_its_two_neutral_defects_eV": {"HSE06": 0.6, "r²SCAN+rVV10": 0.55, "rev-vdW-DF2": 0.52}, "charge_with_the_Fermi_level_at_mid_gap": {"HSE06": "0", "screened hybrid": "0", "r²SCAN+rVV10": "0", "rev-vdW-DF2": "0"}, "charges_stable_within_the_gap": {"HSE06": [1, 0, -1], "screened hybrid": [1, 0, -1]}, "charge_transition_levels": [{"transition": "(+1/0)", "from_the_vacuum_eV": {"HSE06": -5.58, "screened hybrid": -5.55, "r²SCAN+rVV10": -5.54, "rev-vdW-DF2": -5.5, "r²SCAN+rVV10 with spin–orbit coupling": -5.54}, "above_the_valence_band_eV": {"HSE06": 0.79, "screened hybrid": 1.11, "r²SCAN+rVV10": 0.62, "rev-vdW-DF2": 0.66, "r²SCAN+rVV10 with spin–orbit coupling": 0.58}, "below_the_conduction_band_eV": {"HSE06": 1.43, "screened hybrid": 1.65, "r²SCAN+rVV10": 1.15, "rev-vdW-DF2": 1.07, "r²SCAN+rVV10 with spin–orbit coupling": 1.15}}, {"transition": "(0/-1)", "from_the_vacuum_eV": {"HSE06": -4.46, "screened hybrid": -4.43, "r²SCAN+rVV10": -4.46, "rev-vdW-DF2": -4.44, "r²SCAN+rVV10 with spin–orbit coupling": -4.45}, "above_the_valence_band_eV": {"HSE06": 1.92, "screened hybrid": 2.22, "r²SCAN+rVV10": 1.7, "rev-vdW-DF2": 1.72, "r²SCAN+rVV10 with spin–orbit coupling": 1.67}, "below_the_conduction_band_eV": {"HSE06": 0.3, "screened hybrid": 0.53, "r²SCAN+rVV10": 0.06, "rev-vdW-DF2": 0.01, "r²SCAN+rVV10 with spin–orbit coupling": 0.06}}], "agreement_of_the_methods": "HSE06, r²SCAN+rVV10 and rev-vdW-DF2 agree on the sign of the formation energy from the elements, and span 0.21 eV, or 6% of the largest. HSE06, screened hybrid, r²SCAN+rVV10 and rev-vdW-DF2 agree on its charge at mid-gap. From the vacuum, the 4 functionals' (+1/0) levels span 0.08 eV, or 4% of HSE06's gap. From the vacuum, the 4 functionals' (0/-1) levels span 0.03 eV, or 1% of HSE06's gap.", "states": [{"charge": 1, "method": "HSE06", "net_spin_μB": 0, "structure": "One Cl lies 0.07 Å outwards and 0.10 Å sideways from a site of S, with 3 Mo at 2.43, 2.45 and 2.48 Å. A site of S is empty, and around it Mo–Mo is 3.02 (×2) and 3.06 Å, against 3.15 Å in the perfect sheet. The two sites are 3.15 Å apart, in one plane of atoms.", "Bader_charges_e": ["Cl -0.52"], "one_electron_levels_in_the_gap_eV": {"HSE06": ["1.59: empty, 71% on Mo, 27% on S", "1.64: empty, 70% on Mo, 28% on S"], "r²SCAN+rVV10 with spin–orbit coupling": ["1.05 (×2): empty", "1.13 (×2): empty"]}, "charge_correction_eV": 0.77, "nearest_atoms": ["Cl 0.77 -1.32 1.60", "Mo -0.78 -0.41 -0.07", "Mo 0.80 -3.23 0.02", "Mo 2.37 -0.48 -0.02", "Mo 0.76 2.19 -0.09", "Mo -2.30 2.20 -0.09", "S 0.76 3.97 1.49", "S -2.31 -1.31 1.50", "S 2.30 1.33 1.50", "S -2.30 3.98 1.49", "S -3.84 1.32 1.50", "S 0.78 -1.41 -1.54", "S 3.95 -1.39 1.54", "S 2.38 -4.13 1.56", "S -0.78 -4.13 1.56", "S -0.78 1.31 -1.65"]}, {"charge": 0, "method": "HSE06", "net_spin_μB": 1, "structure": "One Cl lies 0.06 Å outwards and 0.12 Å sideways from a site of S, with 3 Mo at 2.46 (×2) and 2.48 Å. A site of S is empty, and around it Mo–Mo is 3.02, 3.07 and 3.15 Å, against 3.15 Å in the perfect sheet. The two sites are 3.15 Å apart, in one plane of atoms.", "largest_moments_μB": ["Mo 0.64", "Mo 0.56", "Mo -0.24", "Mo -0.10"], "Bader_charges_e": ["Cl -0.53"], "one_electron_levels_in_the_gap_eV": {"HSE06": ["0.72: up, filled, 71% on Mo, 28% on S", "2.04: up, empty, 73% on Mo, 26% on S", "0.18: down, filled, 68% on Mo, 31% on S", "1.99: down, empty, 71% on Mo, 26% on S", "2.15: down, empty, 73% on Mo, 24% on S"], "r²SCAN+rVV10 with spin–orbit coupling": ["0.14: filled", "0.82: filled", "1.47 (×2): empty", "1.59: empty"]}, "nearest_atoms": ["Cl 0.75 -1.32 1.58", "Mo 0.81 -3.23 0.00", "Mo -2.27 2.19 -0.09", "Mo 2.40 -0.47 -0.03", "Mo -0.83 -0.46 -0.11", "Mo 0.80 2.24 -0.14", "S -2.27 3.97 1.49", "S -3.81 1.31 1.50", "S 2.31 1.36 1.48", "S 0.78 3.98 1.48", "S -2.33 -1.34 1.50", "S 0.82 -1.41 -1.55", "S 3.96 -1.38 1.53", "S 2.39 -4.13 1.56", "S -0.77 -4.13 1.55", "S -0.75 1.30 -1.66"]}, {"charge": -1, "method": "HSE06", "net_spin_μB": 2, "structure": "One Cl lies 0.08 Å outwards and 0.10 Å sideways from a site of S, with 3 Mo at 2.46 (×2) and 2.48 Å. A site of S is empty, and around it Mo–Mo is 3.10 (×2) and 3.14 Å, against 3.15 Å in the perfect sheet. The two sites are 3.15 Å apart, in one plane of atoms.", "largest_moments_μB": ["Mo 0.71", "Mo 0.67", "Mo 0.58", "Mo -0.11", "Mo -0.09", "Mo -0.08"], "Bader_charges_e": ["Cl -0.54"], "one_electron_levels_in_the_gap_eV": {"HSE06": ["0.11: up, filled, 64% on Mo, 35% on S", "1.03: up, filled, 74% on Mo, 24% on S", "1.11: up, filled, 72% on Mo, 27% on S", "0.09: down, filled, 66% on Mo, 34% on S", "0.14: down, filled, 70% on Mo, 30% on S", "0.68: down, filled, 72% on Mo, 26% on S"], "r²SCAN+rVV10 with spin–orbit coupling": ["0.13 (×2): filled", "0.53: filled", "1.13: filled", "1.20: filled"]}, "charge_correction_eV": 0.74, "nearest_atoms": ["Cl 0.77 -1.32 1.59", "Mo 0.81 -3.23 0.00", "Mo 2.40 -0.47 -0.04", "Mo -0.79 -0.46 -0.12", "Mo -2.33 2.23 -0.14", "Mo 0.81 2.19 -0.16", "S 0.76 3.95 1.46", "S -2.30 3.97 1.48", "S -2.32 -1.32 1.49", "S 2.30 1.34 1.49", "S -3.84 1.33 1.48", "S 0.82 -1.42 -1.56", "S 2.38 -4.12 1.56", "S -0.78 -4.12 1.55", "S 3.95 -1.39 1.53", "S -0.78 1.30 -1.67"], "next_states_found": [{"higher_by_eV": {"HSE06": 0.12}, "net_spin_μB": 0, "structure": "One Cl lies 0.08 Å outwards and 0.10 Å sideways from a site of S, with 3 Mo at 2.46 (×2) and 2.49 Å. A site of S is empty, and around it Mo–Mo is 3.10 (×2) and 3.14 Å, against 3.15 Å in the perfect sheet. The two sites are 3.15 Å apart, in one plane of atoms. Its moments are opposed (a broken-symmetry state), so this isn't a true gap between multiplets."}, {"higher_by_eV": {"HSE06": 0.15}, "net_spin_μB": 0, "structure": "One Cl lies 0.08 Å outwards and 0.17 Å sideways from a site of S, with 3 Mo at 2.49, 2.51 and 2.53 Å. A site of S is empty, and around it Mo–Mo is 2.84, 3.10 and 3.20 Å, against 3.15 Å in the perfect sheet. The two sites are 3.15 Å apart, in one plane of atoms."}]}], "run_times": ["r²SCAN+rVV10 single point in our DFT code (48 atoms): 16 s on 4 vCPUs (AMD EPYC).", "r²SCAN+rVV10 rough relaxations of the search, up to eight in turn, in our DFT code, 18 runs (47 atoms): 26 to 2,211 s each on 4 vCPUs (AMD EPYC, Intel Xeon).", "relaxations with a learned potential, and not DFT (47 atoms): 8 s on one shared H100.", "relaxations with the learned potential PET-MAD, and not DFT (47 atoms): 68 s on 16 vCPUs (Intel Xeon).", "r²SCAN+rVV10 single point in our DFT code, 6 runs (107 to 108 atoms): 25 to 70 s each on 16 vCPUs (AMD EPYC).", "r²SCAN+rVV10 relaxation in our DFT code, 10 runs (107 atoms): 48 to 269 s each on 16 vCPUs (AMD EPYC, Intel Xeon, Intel Xeon 6975P-C, Intel Xeon Platinum 8488C).", "HSE06 single point in our DFT code (108 atoms): 13 s on one H200.", "HSE06 relaxation in our DFT code, 5 runs (107 atoms): 10 to 24 s each on one H200.", "HSE06 relaxation in our DFT code, 3 runs (107 atoms): 790 to 1,461 s each on 16 vCPUs (AMD EPYC, AMD EPYC 9755, Intel Xeon).", "HSE06 search for a lower electronic state in our DFT code (107 atoms): 1,483 s on 16 vCPUs (Intel Xeon).", "r²SCAN+rVV10 search for a lower electronic state in our DFT code, 5 runs (107 atoms): 185 to 1,385 s each on 16 vCPUs (AMD EPYC, AMD EPYC 9755, Intel Xeon).", "screened hybrid single point in our DFT code (108 atoms): 22 s on one H200.", "screened hybrid single point with a search for a lower electronic state in our DFT code, 4 runs (107 atoms): 45 to 90 s each on one H100.", "rev-vdW-DF2 single point in our DFT code (108 atoms): 21 s on 16 vCPUs (AMD EPYC).", "rev-vdW-DF2 relaxation with a search for a lower electronic state in our DFT code, 4 runs (107 atoms): 41 to 214 s each on 16 vCPUs (AMD EPYC, Intel Xeon).", "r²SCAN+rVV10 spin–orbit single point in our DFT code (108 atoms): 10 s on one H200.", "r²SCAN+rVV10 spin–orbit single point with a search for a lower electronic state in our DFT code, 4 runs (107 atoms): 15 to 43 s each on one H100.", "HSE06 search for a lower electronic state in our DFT code, 3 runs (107 atoms): 31 to 40 s each on one H100."]}